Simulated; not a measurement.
{"material": "amorphous SiO₂/largely crystalline HfO₂ with an oxide layer of Ho, at 3.6×10¹⁴ cations/cm²", "family": "thinner and thicker dipole layers between amorphous silica and largely crystalline hafnia", "design": {"dopant": "Ho", "codopant": null, "share": 50, "cations": 4}, "added_cations_1e14_per_cm2": {"Ho": 3.63}, "method": "Learned potentials made this structure. NEP89 quenched the two films, and PET-MAD relaxed them, and then, with every mass set to 25 u, melted the middle of the stack at 5000 K, held it at 3200 K for 4.5 ps, cooled it to 1400 K in 9 ps and then to 100 K, and relaxed it. r²SCAN in our DFT code at 500 eV (PAW, Γ point, dipole correction) then relaxed it for up to 12 steps, towards 0.12 eV/Å. Atoms tagged 0 stayed where the potentials put them, and those tagged 2 moved as one body. The undoped stacks' and crystalline oxides' values were calculated beforehand in our DFT code, with the same PAW files. A threshold shift is the vacuum step of a blank, which is the same stack with a layer of HfO₂, less this stack's. The learned potential is poor for open 4f shells, so it melted Y in place of Ho, and only the DFT relaxation tells the two apart. There Ho is trivalent, with its 4f electrons held in the core, so their levels are left out of the gap. The blank's layer has as many cations as this one. What HSE06 adds to the blank is taken from a blank with eight. No cell was tested for whether bonds still join the silica to the hafnia.", "check_against_measurements": "At this dose the method failed its check. With La, Al and Y, mean shifts from the blank were 0.165 V off, where predicting no shift gives 0.166, though the three came out in the measured order. From the stack with no layer, which wasn't the check's zero, they were 0.05 V off. The measured values were interpolated or scaled from other doses, and the other elements and quantities are unchecked at this one. No measured shift was compared for Ho.", "limits": "There is no silicon channel, gate metal or fixed charge, and the layer was put at the interface by hand. The potentials have no explicit long-range electrostatics. PET-MAD's energies favour large dipoles more than r²SCAN's do, so it probably exaggerates differences between layers. The slab's free faces can set its gap. The melt's height is fixed by an assumed volume for each oxide, which the added thickness mostly repeats.", "note": "This is one small glass. Its step scatters from glass to glass by 0.6 to 1.2 V, depending on the layer, so only the mean of many is a prediction. A state's shares are as our DFT code divides it among the atoms, and another division would give other shares.", "caution": "Some of these results are doubtful; see the notes after them.", "zero_of_the_shifts": "The blank only adds HfO₂ to HfO₂, which should shift nothing, yet its vacuum step lies 0.21 ± 0.05 V from that of the stack with no layer, for an unknown cause. So the zero of these shifts is unsure by about that much, and those from the blank were mostly more negative than the measured ones. This layer's mean shift is negative from the blank and positive from the stack with no layer, so the calculation doesn't show which way it moves a threshold.", "threshold_shift_of_all_cells_V": {"mean": -0.063, "standard_error": 0.062, "cells": 128, "mean_from_the_stack_with_no_layer": 0.15}, "r2SCAN": {"vacuum_step_hafnia_less_silica_eV": -0.418, "slab_gap_eV": 4.424, "highest_filled_state_shares": {"O": 0.95, "Si": 0.0, "Hf": 0.04, "Ho": 0.0}, "lowest_empty_state_shares": {"O": 0.49, "Si": 0.07, "Hf": 0.4, "Ho": 0.04}, "threshold_shift_V": -1.461, "largest_force_left_eV_per_angstrom": 0.046, "dopants": {"Ho": {"effective_coordination_number": 4.93, "oxygen_bond_angstrom": 2.224, "share_of_its_oxygens_on_Si": 0.47, "share_of_its_oxygens_on_Hf": 0.53}}, "Si_O_Si_bridges": 43, "oxygens_on_one_Si": 10, "O_O_bonds": 0}, "structure_from_the_learned_potentials": {"cell_angstrom": [10.5, 10.5, 28.0], "elements": "O Si Si O O Si Si O O Si O O O O O O Si Si O O O O O Si O O O O O Si O O Si Si Si O O O O O Si O Si O O Si O Si O O O O O O Si Si Si O Si O Si O O O O O Si Si Si O O O O O Hf O O O O O Hf O Hf O Hf O O O O Hf O O O O O Hf O Hf Hf O Hf O O Hf Hf O O O O Hf O O Hf O O Hf Hf O Hf Hf O Hf Hf O O O Hf O O O O Hf O Hf O O Hf Hf O O O O O O O Ho Ho Ho O O O Ho O O", "tags": "1000100101101101111100110000111110100111001011001001100111001011001001112222122121212212112222211222212112121122122112121111112121122112221111111111111111", "positions_angstrom": [[1.361, 2.604, 10.909], [0.858, 0.258, 6.699], [0.683, 7.931, 6.351], [0.767, 7.976, 7.981], [8.306, 4.028, 13.797], [5.648, 7.048, 6.606], [1.409, 3.101, 6.764], [2.841, 6.145, 13.021], [6.904, 7.275, 5.554], [4.312, 1.665, 11.781], [10.25, 8.626, 12.167], [8.52, 2.298, 8.227], [5.03, 7.814, 12.606], [5.37, 0.429, 11.71], [2.857, 6.079, 8.071], [2.425, 8.564, 12.749], [4.654, 3.014, 14.442], [5.947, 8.026, 13.982], [8.155, 7.706, 11.115], [4.818, 2.86, 12.788], [10.346, 3.455, 6.506], [1.143, 9.414, 5.817], [0.696, 0.299, 12.313], [9.088, 9.005, 11.057], [4.306, 6.373, 5.95], [8.108, 4.556, 7.005], [7.948, 8.412, 7.638], [8.141, 2.042, 5.754], [8.075, 10.222, 11.474], [7.732, 2.674, 9.633], [9.474, 5.302, 11.699], [1.164, 6.172, 10.35], [3.548, 7.351, 12.2], [8.178, 8.204, 6.017], [6.634, 0.088, 10.756], [1.36, 10.481, 8.222], [1.685, 6.778, 5.823], [3.795, 2.064, 10.243], [6.354, 9.426, 9.651], [3.346, 3.78, 15.108], [8.206, 0.493, 6.307], [6.148, 6.028, 7.754], [8.248, 4.221, 12.208], [6.993, 0.261, 7.402], [2.963, 1.187, 12.535], [1.244, 9.298, 11.933], [1.627, 2.932, 8.351], [8.802, 3.104, 6.83], [9.864, 9.347, 9.686], [5.395, 8.51, 7.335], [6.852, 3.969, 9.256], [8.434, 2.983, 11.12], [3.6, 7.011, 10.586], [9.749, 0.4, 6.821], [2.838, 5.842, 6.477], [2.493, 2.967, 9.766], [8.3, 6.153, 10.855], [7.129, 5.265, 11.592], [6.639, 9.308, 8.07], [1.596, 1.596, 6.131], [1.457, 1.725, 12.318], [2.412, 4.269, 6.191], [4.821, 8.124, 15.137], [6.785, 1.438, 9.916], [9.667, 7.594, 5.828], [8.064, 9.692, 5.312], [2.611, 6.025, 9.7], [0.899, 9.18, 9.072], [7.376, 5.182, 8.322], [8.424, 5.979, 9.257], [0.874, 2.812, 13.314], [3.021, 4.46, 10.091], [4.604, 6.451, 20.876], [4.274, 8.201, 22.687], [3.125, 9.951, 22.261], [7.082, 4.701, 22.641], [5.272, 3.027, 17.371], [9.527, 8.204, 22.684], [7.125, 9.954, 20.682], [9.581, 1.272, 15.248], [0.461, 1.201, 21.155], [0.576, 2.742, 16.956], [5.718, 4.7, 21.163], [8.014, 3.76, 16.817], [3.128, 2.951, 22.259], [1.83, 4.706, 22.637], [5.88, 6.112, 16.887], [7.131, 6.445, 20.68], [6.952, 9.274, 13.918], [7.332, 9.967, 18.488], [4.601, 2.951, 20.868], [4.6, 9.954, 20.877], [9.852, 6.455, 20.871], [1.829, 1.201, 22.627], [9.526, 4.706, 22.688], [2.099, 9.902, 18.534], [3.071, 1.382, 18.318], [8.381, 6.452, 22.264], [5.716, 1.203, 21.166], [9.524, 1.197, 22.683], [8.379, 2.952, 22.269], [3.174, 8.1, 18.676], [1.876, 2.955, 20.675], [1.738, 2.988, 18.582], [4.306, 4.748, 16.619], [7.131, 2.952, 20.683], [3.248, 6.542, 16.623], [9.852, 2.955, 20.879], [0.642, 1.172, 19.055], [9.97, 0.984, 17.22], [9.846, 9.951, 20.866], [7.085, 8.201, 22.633], [7.339, 5.296, 15.508], [1.876, 9.948, 20.674], [1.88, 6.451, 20.675], [7.004, 2.955, 18.404], [7.183, 6.582, 18.536], [4.27, 1.206, 22.687], [4.584, 8.217, 17.105], [3.128, 6.45, 22.262], [3.096, 4.506, 18.211], [4.676, 1.015, 17.1], [1.974, 6.381, 18.493], [6.898, 6.713, 14.237], [0.732, 4.724, 19.107], [5.944, 9.899, 17.043], [0.467, 4.705, 21.16], [0.716, 6.548, 16.978], [1.832, 8.203, 22.631], [0.47, 5.316, 14.234], [0.67, 8.136, 19.021], [8.379, 9.951, 22.263], [7.082, 1.206, 22.642], [9.88, 8.065, 17.283], [5.883, 8.105, 18.87], [4.272, 4.697, 22.682], [0.465, 8.205, 21.156], [5.714, 8.202, 21.163], [10.274, 8.261, 15.2], [5.916, 1.125, 18.958], [6.402, 4.757, 19.101], [0.668, 9.864, 17.161], [8.412, 6.529, 16.88], [3.408, 9.854, 16.906], [1.797, 9.186, 10.403], [1.555, 6.96, 14.968], [8.892, 9.776, 14.553], [10.187, 3.421, 15.073], [5.733, 4.152, 14.985], [8.369, 1.304, 18.405], [4.777, 1.577, 15.164], [1.18, 4.91, 12.224], [8.637, 9.778, 16.813], [8.441, 8.222, 18.823]]}, "structure_after_r2SCAN": {"cell_angstrom": [10.5, 10.5, 28.0], "elements": "O Si Si O O Si Si O O Si O O O O O O Si Si O O O O O Si O O O O O Si O O Si Si Si O O O O O Si O Si O O Si O Si O O O O O O Si Si Si O Si O Si O O O O O Si Si Si O O O O O Hf O O O O O Hf O Hf O Hf O O O O Hf O O O O O Hf O Hf Hf O Hf O O Hf Hf O O O O Hf O O Hf O O Hf Hf O Hf Hf O Hf Hf O O O Hf O O O O Hf O Hf O O Hf Hf O O O O O O O Ho Ho Ho O O O Ho O O", "tags": "1000100101101101111100110000111110100111001011001001100111001011001001112222122121212212112222211222212112121122122112121111112121122112221111111111111111", "positions_angstrom": [[1.376, 2.478, 10.848], [0.858, 0.258, 6.699], [0.683, 7.931, 6.351], [0.767, 7.976, 7.981], [8.4, 3.945, 13.667], [5.648, 7.048, 6.606], [1.409, 3.101, 6.764], [2.935, 6.01, 12.88], [6.904, 7.275, 5.554], [4.349, 1.596, 11.659], [10.256, 8.583, 12.108], [8.52, 2.298, 8.227], [5.122, 7.728, 12.404], [5.357, 0.323, 11.65], [2.857, 6.079, 8.071], [2.458, 8.422, 12.692], [4.808, 2.884, 14.229], [6.075, 7.914, 13.759], [8.165, 7.698, 11.057], [4.934, 2.814, 12.571], [10.346, 3.455, 6.506], [1.143, 9.414, 5.817], [0.77, 0.204, 12.348], [9.098, 8.994, 11.011], [4.306, 6.373, 5.95], [8.108, 4.556, 7.005], [7.948, 8.412, 7.638], [8.141, 2.042, 5.754], [8.12, 10.234, 11.419], [7.717, 2.658, 9.611], [9.524, 5.27, 11.608], [1.166, 6.156, 10.329], [3.621, 7.252, 12.098], [8.178, 8.204, 6.017], [6.657, 0.061, 10.741], [1.36, 10.481, 8.222], [1.685, 6.778, 5.823], [3.815, 1.994, 10.132], [6.382, 9.399, 9.644], [3.487, 3.585, 14.92], [8.206, 0.493, 6.307], [6.148, 6.028, 7.754], [8.309, 4.185, 12.101], [6.993, 0.261, 7.402], [3.02, 1.166, 12.468], [1.28, 9.206, 11.921], [1.627, 2.932, 8.351], [8.802, 3.104, 6.83], [9.868, 9.368, 9.652], [5.395, 8.51, 7.335], [6.852, 3.969, 9.256], [8.488, 2.938, 11.046], [3.626, 6.976, 10.482], [9.749, 0.4, 6.821], [2.838, 5.842, 6.477], [2.505, 2.907, 9.737], [8.34, 6.146, 10.814], [7.179, 5.228, 11.521], [6.639, 9.308, 8.07], [1.596, 1.596, 6.131], [1.495, 1.648, 12.284], [2.412, 4.269, 6.191], [4.934, 7.949, 14.895], [6.76, 1.434, 9.917], [9.667, 7.594, 5.828], [8.064, 9.692, 5.312], [2.603, 5.982, 9.679], [0.899, 9.18, 9.072], [7.376, 5.182, 8.322], [8.45, 5.98, 9.213], [0.903, 2.757, 13.234], [2.986, 4.409, 10.097], [4.779, 6.255, 20.572], [4.448, 8.004, 22.382], [3.3, 9.755, 21.956], [7.257, 4.505, 22.336], [5.45, 2.845, 17.087], [9.702, 8.008, 22.38], [7.3, 9.758, 20.377], [9.683, 1.161, 15.017], [0.636, 1.005, 20.85], [0.755, 2.552, 16.692], [5.893, 4.504, 20.858], [8.215, 3.611, 16.53], [3.303, 2.754, 21.954], [2.005, 4.51, 22.332], [6.027, 5.981, 16.634], [7.306, 6.249, 20.375], [7.08, 9.157, 13.709], [7.489, 9.796, 18.203], [4.776, 2.755, 20.563], [4.774, 9.758, 20.572], [10.027, 6.258, 20.567], [2.004, 1.005, 22.322], [9.701, 4.51, 22.383], [2.257, 9.738, 18.237], [3.248, 1.213, 18.021], [8.556, 6.255, 21.96], [5.891, 1.007, 20.861], [9.699, 1.001, 22.378], [8.554, 2.756, 21.965], [3.327, 7.925, 18.401], [2.051, 2.759, 20.37], [1.926, 2.805, 18.299], [4.462, 4.592, 16.388], [7.306, 2.755, 20.378], [3.384, 6.361, 16.368], [10.027, 2.759, 20.574], [0.822, 0.976, 18.757], [10.14, 0.81, 16.954], [10.02, 9.755, 20.562], [7.26, 8.005, 22.328], [7.47, 5.202, 15.258], [2.051, 9.752, 20.369], [2.055, 6.254, 20.37], [7.176, 2.783, 18.105], [7.353, 6.41, 18.264], [4.445, 1.009, 22.382], [4.736, 8.037, 16.865], [3.303, 6.254, 21.958], [3.274, 4.334, 17.979], [4.849, 0.832, 16.81], [2.122, 6.198, 18.211], [7.035, 6.602, 13.973], [0.883, 4.532, 18.795], [6.105, 9.707, 16.758], [0.642, 4.509, 20.855], [0.851, 6.374, 16.708], [2.007, 8.007, 22.327], [0.54, 5.223, 14.088], [0.828, 7.964, 18.72], [8.554, 9.754, 21.958], [7.257, 1.009, 22.337], [10.036, 7.902, 17.007], [6.051, 7.926, 18.596], [4.447, 4.501, 22.377], [0.64, 8.008, 20.852], [5.889, 8.006, 20.858], [10.419, 8.128, 14.936], [6.084, 0.94, 18.648], [6.559, 4.574, 18.79], [0.839, 9.696, 16.853], [8.578, 6.363, 16.601], [3.573, 9.684, 16.632], [1.812, 9.154, 10.385], [1.692, 6.841, 14.759], [9.036, 9.667, 14.331], [10.214, 3.339, 14.988], [5.863, 4.041, 14.748], [8.533, 1.131, 18.123], [4.988, 1.418, 14.873], [1.218, 4.806, 12.133], [8.797, 9.616, 16.538], [8.599, 8.053, 18.538]]}, "notes_on_the_results": {"known_limit": "Where our DFT code holds a lanthanide's 4f shell in the core, it uses pslibrary's PAW files with an added f projector. That projector was set by agreement with VASP, so a repeat in VASP isn't wholly independent. "}, "run_times": ["melt and quench of 2 cells with the learned potential PET-MAD, 64 runs (154 atoms): 1,901 to 5,498 s each on 4 vCPUs (AMD EPYC, Intel Xeon).", "r²SCAN relaxation in our DFT code, 128 runs (154 atoms): 103 to 530 s each on 16 vCPUs (AMD EPYC, Intel Xeon).", "HSE06 single point in our DFT code, 4 runs (154 atoms): 610 to 1,066 s each on 16 vCPUs (AMD EPYC, Intel Xeon)."]}